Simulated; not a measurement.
{"formula": "Yb2Cu4As3", "space_group": "P-62m", "property": "electric field gradients and quadrupole couplings", "method": {"name": "r²SCAN", "program": "dft", "known_error": "In our tests on 74 crystals, 83 quadrupole couplings of various elements lay typically 10% from the measured ones, and within 25% four times in five, though small ones can be far off."}, "notes": ["The gradients are for atoms at rest. Vzz is the tensor's principal value of largest size. A coupling is the size of eQVzz/h, for the isotope's tabulated quadrupole moment Q (Stone, IAEA, INDC(NDS)-0833, 2021). A site's number counts its element's sites in the structure's order.", "Spin–orbit coupling is left out, which can move the gradients at and beside Yb. In our tests it moved some heavy elements' by next to nothing, and Bi's in Bi₂Se₃ by over half.", "The remaining notes are on the crystal's structure and ground state.", "r²SCAN binds trivalent Yb too weakly, by about 0.6 eV for each Yb atom beyond its usual error, and divalent YbCl₂ by 0.4, in our tests against measurement. It also puts Yb's filled 4f levels too high, which narrows the gap of a compound of divalent Yb or closes it."], "caution": "Some of these results are doubtful; see the notes after them.", "structure": {"cell": {"a": 13.221, "c": 4.006}, "sites": [["Yb", "2c", "1/3", "2/3", 0], ["Yb", "3f", 0.4351, 0, 0], ["Yb", "3g", 0.8158, 0, 0.5], ["Cu", "1a", 0, 0, 0], ["Cu", "3g", 0.2761, 0, 0.5], ["Cu", "6j", 0.1842, 0.3747, 0], ["Cu", "6k", 0.121, 0.6459, 0.5], ["As", "3f", 0.1768, 0, 0], ["As", "3f", 0.6452, 0, 0], ["As", "6k", 0.1734, 0.4868, 0.5]], "relaxed_in": "r²SCAN", "starting_structure": "a measured one from the Crystallography Open Database"}, "values": {"sites": {"Yb1": {"Vzz_1e21_V_per_m2": null}, "Yb2": {"Vzz_1e21_V_per_m2": null}, "Yb3": {"Vzz_1e21_V_per_m2": null}, "Cu1": {"Vzz_1e21_V_per_m2": 7.5, "asymmetry": 0.0, "Vzz_axis": "along c", "isotope": "63Cu", "quadrupole_coupling_size_MHz": 39.9, "highest_NQR_line_MHz": 19.9}, "Cu2": {"Vzz_1e21_V_per_m2": 1.06, "asymmetry": 0.93, "Vzz_axis": "at right angles to c", "isotope": "63Cu", "quadrupole_coupling_size_MHz": 5.64, "highest_NQR_line_MHz": 3.2}, "Cu3": {"Vzz_1e21_V_per_m2": -0.83, "asymmetry": 0.32, "Vzz_axis": "at right angles to c (towards a neighbouring As)", "isotope": "63Cu", "quadrupole_coupling_size_MHz": 4.43, "highest_NQR_line_MHz": 2.25}, "Cu4": {"Vzz_1e21_V_per_m2": -1.27, "asymmetry": 0.12, "Vzz_axis": "at right angles to c (towards a neighbouring As)", "isotope": "63Cu", "quadrupole_coupling_size_MHz": 6.78, "highest_NQR_line_MHz": 3.4}, "As1": {"Vzz_1e21_V_per_m2": -3.23, "asymmetry": 0.8, "isotope": "75As", "quadrupole_coupling_size_MHz": 24.3, "highest_NQR_line_MHz": 13.4}, "As2": {"Vzz_1e21_V_per_m2": -12.0, "asymmetry": 0.09, "isotope": "75As", "quadrupole_coupling_size_MHz": 89.9, "highest_NQR_line_MHz": 45.0}, "As3": {"Vzz_1e21_V_per_m2": 8.59, "asymmetry": 0.02, "isotope": "75As", "quadrupole_coupling_size_MHz": 64.6, "highest_NQR_line_MHz": 32.3}}}, "ground_state": {"method": "r²SCAN", "program": "dft", "energy_above_hull_meV_per_atom": 11, "magnetic_order": "none"}, "notes_on_the_results": {"notes": ["In 10²¹ V/m², Vzz comes out as −2.69 (asymmetry 0.00) at Yb1, −1.58 (asymmetry 0.02) at Yb2 and −3.57 (asymmetry 0.46) at Yb3. That isn't given as a value, since the f shell may be partly filled, and this calculation can't be relied on for which of its orbitals are filled.", "At Cu2, a coarser mesh of k-points changes the gradient by 6%.", "At Cu3, a coarser mesh of k-points changes the gradient by 7%.", "By Löwdin's projections, Cu1's d orbitals hold 9.73 electrons, and dxy + dx²−y² − (dxz + dyz)/2 − dz² is −0.04, with z along the axis of Vzz; Cu2's d orbitals hold 9.74 electrons, and dxy + dx²−y² − (dxz + dyz)/2 − dz² is −0.03, with z along the axis of Vzz; Cu4's d orbitals hold 9.76 electrons, and dxy + dx²−y² − (dxz + dyz)/2 − dz² is +0.01, with z along the axis of Vzz. These counts move charge from anions to cations, so they compare only between sites with like neighbours, and to about 0.03 electron. A positive imbalance makes Vzz more positive, but uneven p orbitals, which aren't counted, often outweigh it.", "At As1, As2 and As3, a coarser mesh of k-points may change the gradient by up to a quarter, or by 0.04 × 10²¹ V/m² where it is small.", "Where the asymmetry is near 1, Vzz's sign and axis say little.", "The remaining notes are on the crystal's structure and ground state.", "Spin–orbit coupling takes the ground state's density of states at the Fermi level from 0.45 to 1.40 per eV per atom. So large a change may come from a sharp peak, and is then unreliable."]}, "run_times": {"this_property": ["r²SCAN single point with electric field gradients, 2 runs (36 atoms): 3.6 min (160 k-points) and 6.1 min (208 k-points) on 16 vCPUs (Intel Xeon).", "r²SCAN single point (36 atoms, 192 k-points): 7.0 min on 16 vCPUs (Intel Xeon).", "Together these used 4.4 vCPU-hours."]}}